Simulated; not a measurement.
{"material": "amorphous As₂₉Ge₁₀In₉Se₅₂", "family": "infrared chalcogenide glasses", "design": {"base": "Se", "second": "In", "second_percent": 9, "third": "Ge", "third_percent": 10, "fourth": "As", "fourth_percent": 29}, "nominal_atomic_percent": {"As": 29.0, "Ge": 10.0, "In": 9.0, "Se": 52.0}, "method": "One cell of this glass, which learned potentials quenched from the melt and DFT then relaxed. One cell's values scatter about the glass's. The melts were cooled under a load, which was chosen to bring six trial glasses near their measured densities. So fast a quench leaves more disorder than a real glass has, and the composition may really crystallise or unmix. VASP then calculated the cells in r²SCAN+rVV10 at one k-point, without spin. A cell counts as relaxed if no force is over 0.15 eV/Å. A learned potential proposes how the ions follow a strain or a field, and directions in which it slides are pinned. That can leave one cell's modulus a fifth too high. The moduli are Voigt's averages, an upper bound. Neighbours are counted within 0.4 Å of the sum of their covalent radii but not across four-membered rings, and their means are over the atoms. The mean bond length averages each kind of bond's median. The formation energy is from the elements' crystals and molecules, whose runs had their own cutoff and k-meshes, with no correction. The electrons' responses are plain r²SCAN's. The spectrum is of independent electrons on a finer mesh, with the empty bands raised by HSE06's shift. Tauc's line is fitted where α is 100,000 to 400,000 per cm. The index is at 1550 nm, from that spectrum alone. The index leaves out the defects' absorption, below the Tauc gap or under 0.25 eV in r²SCAN. A nearly gapless cell's index can be a fifth from the others'.", "check_against_measurements": {"summary": "Against measurements on chalcogenide films and glasses, this method's mean error, and its root-mean-square error in a change, were: density 3% low and 4% (32 cases, and 1 with no value); Young's modulus 14% low and 20% (32 cases); index 7% high and 11% (18 cases); dielectric constant κ 4% high and 24% (8 cases, and 2 with no value); Tauc gap 22% low and 29% (27 cases). Over amorphous materials of all sorts, they were 1% high and 2% for 50 bond lengths, and 1% high and 13% for 53 coordination numbers. Between like materials the Tauc gap did no better than predicting no change. There were too few cases to judge dielectric constant κ. No formation energy or thermal conductivity was compared.", "properties": {"density": {"bar": "met", "least_change_taken_as_resolved": "10%"}, "Young's modulus": {"bar": "missed, with an error in a change of 20%, against a bar of 13% and 44% for predicting no change", "least_change_taken_as_resolved": "22%"}, "refractive index": {"bar": "missed, with an error in a change of 11%, against a bar of 3.5% and 22% for predicting no change", "least_change_taken_as_resolved": "13%"}, "mean bond length": {"bar": "missed, with an error in a change of 2.7% among films, against a bar of 2% and 22% for predicting no change", "least_change_taken_as_resolved": "4%"}, "mean coordination number": {"bar": "missed, with an error in a change of 13% (15% among films), against a bar of 10% and 69% for predicting no change", "least_change_taken_as_resolved": "17%"}}, "failed": {"Tauc gap, between like materials": "an error in a change of 29%, against a bar of 9% and 24% for predicting no change"}}, "atoms_in_the_cell": {"As": 29, "Ge": 10, "In": 9, "Se": 52}, "density_g_per_cm3": 4.579, "youngs_modulus_gpa": 19.368, "mean_coordination": 2.76, "mean_bond_length_angstrom": 2.49, "formation_energy_ev_per_atom": -0.165, "bulk_modulus_gpa": 15.208, "shear_modulus_gpa": 7.52, "failures": [], "structure_from_the_learned_potential": {"cubic_cell_side_angstrom": 14.214, "positions_angstrom": {"As": [[10.336, 1.985, 11.925], [9.195, 3.364, 1.518], [11.091, 0.393, 8.73], [12.266, 0.699, 12.858], [12.39, 9.238, 13.227], [10.016, 3.63, 9.589], [0.454, 7.517, 5.104], [9.875, 1.084, 6.717], [12.831, 2.286, 2.093], [8.632, 4.296, 3.746], [4.348, 13.279, 1.179], [9.901, 8.716, 7.549], [11.158, 12.96, 11.688], [0.892, 12.444, 11.564], [1.377, 1.27, 4.109], [6.005, 0.727, 10.586], [11.379, 5.33, 10.791], [8.528, 7.031, 8.824], [14.013, 9.73, 2.175], [11.43, 4.35, 1.977], [13.067, 6.847, 6.919], [11.387, 1.64, 3.992], [0.95, 7.584, 1.671], [1.63, 7.956, 13.474], [9.507, 1.119, 2.437], [0.287, 10.322, 14.062], [11.042, 4.03, 4.437], [4.86, 11.716, 9.988], [3.244, 7.944, 2.535]], "Ge": [[4.102, 12.812, 3.632], [4.574, 6.466, 7.333], [4.173, 3.048, 8.715], [7.626, 8.044, 4.916], [1.184, 4.179, 6.3], [3.883, 5.816, 1.544], [6.212, 7.906, 0.04], [4.167, 2.516, 0.714], [7.228, 11.387, 3.021], [4.532, 8.665, 10.788]], "In": [[1.118, 11.58, 5.603], [4.128, 5.082, 11.94], [7.476, 3.628, 7.015], [2.46, 1.441, 11.93], [9.495, 9.035, 2.029], [12.452, 10.952, 8.158], [7.982, 13.008, 13.144], [12.045, 13.129, 5.314], [1.797, 9.023, 8.327]], "Se": [[0.456, 0.378, 10.68], [7.125, 12.714, 10.452], [1.818, 11.576, 8.127], [0.326, 12.701, 13.948], [13.059, 13.574, 7.76], [13.447, 8.433, 8.723], [12.972, 11.396, 11.009], [3.639, 4.082, 6.557], [6.231, 6.133, 5.424], [12.839, 10.538, 5.513], [5.476, 3.229, 13.097], [0.089, 13.432, 3.869], [9.551, 6.901, 10.989], [1.974, 1.832, 0.216], [2.647, 7.907, 6.127], [7.423, 2.455, 4.678], [3.857, 3.8, 2.716], [4.17, 10.645, 12.027], [4.506, 0.73, 8.564], [5.68, 0.952, 1.644], [11.005, 4.115, 12.863], [0.408, 1.958, 6.238], [2.337, 5.513, 13.815], [5.621, 9.624, 8.934], [2.484, 3.626, 10.339], [10.068, 10.514, 9.096], [9.513, 13.145, 5.773], [4.155, 9.1, 0.599], [0.762, 5.302, 4.263], [6.311, 12.835, 4.596], [6.02, 4.421, 9.194], [12.066, 8.405, 1.368], [13.695, 7.398, 12.44], [9.63, 5.204, 7.566], [8.099, 1.378, 8.266], [2.955, 10.773, 3.989], [3.358, 0.351, 5.102], [12.054, 2.62, 8.873], [11.556, 0.476, 1.031], [4.419, 13.961, 12.086], [0.228, 5.284, 8.145], [2.66, 7.405, 10.224], [8.303, 1.386, 13.121], [8.262, 8.994, 13.916], [6.26, 5.923, 1.245], [6.256, 11.808, 0.748], [6.39, 9.148, 3.193], [9.712, 7.389, 4.007], [7.991, 9.728, 6.496], [9.529, 11.494, 2.824], [10.269, 11.846, 13.606], [5.963, 7.073, 11.891]]}}, "structure_relaxed_by_dft": {"cubic_cell_side_angstrom": 14.285, "positions_angstrom": {"As": [[10.82, 1.983, 11.958], [9.085, 3.32, 1.712], [11.157, 0.512, 8.867], [12.663, 0.624, 13.072], [12.461, 9.497, 13.154], [10.356, 3.848, 9.848], [0.157, 7.47, 5.03], [9.681, 1.001, 6.955], [12.707, 1.936, 2.26], [8.601, 4.044, 4.113], [4.301, 13.24, 1.387], [10.095, 8.824, 7.835], [11.422, 12.952, 12.018], [1.078, 12.41, 11.718], [1.337, 1.083, 4.062], [6.381, 0.86, 10.031], [11.909, 5.425, 10.988], [8.81, 7.187, 9.326], [13.984, 9.592, 2.153], [11.398, 4.085, 2.258], [12.975, 6.652, 6.899], [11.111, 1.274, 4.005], [1.015, 7.557, 1.488], [1.756, 8.165, 13.449], [9.023, 1.03, 2.633], [0.28, 10.389, 14.173], [11.038, 3.638, 4.698], [4.404, 12.417, 10.287], [3.277, 7.946, 2.454]], "Ge": [[4.077, 12.711, 3.816], [4.735, 7.021, 7.69], [4.046, 3.357, 8.61], [7.768, 8.242, 5.05], [1.175, 4.133, 6.168], [3.902, 5.915, 1.287], [6.242, 8.077, 0.02], [3.967, 2.506, 0.644], [7.258, 11.524, 3.176], [4.694, 8.794, 10.614]], "In": [[0.935, 11.635, 5.477], [4.416, 5.016, 11.803], [7.367, 4.022, 6.886], [2.536, 1.416, 11.777], [9.584, 9.127, 2.105], [12.766, 11.062, 8.166], [8.138, 12.792, 12.714], [11.684, 13.129, 5.355], [1.534, 8.828, 8.266]], "Se": [[0.582, 0.162, 10.62], [6.652, 12.849, 9.386], [1.282, 11.435, 8.12], [0.492, 12.749, 14.094], [12.974, 13.754, 7.646], [13.272, 8.253, 8.677], [13.209, 11.396, 11.13], [3.562, 4.11, 6.387], [6.215, 6.573, 5.718], [12.676, 10.612, 5.485], [5.462, 3.038, 13.173], [14.199, 13.438, 3.79], [10.147, 7.065, 11.347], [1.834, 1.832, 14.242], [2.307, 7.876, 5.992], [7.616, 1.893, 4.472], [3.653, 3.955, 2.522], [4.754, 10.719, 11.979], [4.669, 1.11, 8.303], [5.255, 1.042, 1.985], [11.68, 4.075, 12.993], [0.301, 1.935, 6.09], [2.504, 5.652, 13.58], [5.814, 9.115, 8.601], [2.405, 3.679, 10.34], [10.401, 10.658, 9.288], [9.227, 13.05, 6.383], [4.289, 9.335, 0.722], [0.552, 5.267, 4.168], [6.247, 12.856, 4.833], [5.794, 4.788, 9.39], [12.061, 8.377, 1.216], [13.915, 7.668, 12.352], [9.785, 5.442, 7.96], [8.31, 1.806, 8.779], [2.947, 10.66, 4.168], [3.086, 0.009, 5.328], [12.136, 2.731, 8.687], [11.604, 0.273, 0.919], [4.589, 14.075, 12.029], [0.25, 5.221, 8.05], [2.652, 7.654, 10.315], [8.811, 1.378, 12.949], [8.301, 9.177, 14.073], [6.274, 5.986, 1.071], [6.39, 12.117, 1.003], [6.444, 9.287, 3.374], [9.66, 7.301, 3.972], [8.302, 9.901, 6.622], [9.603, 11.57, 3.024], [10.732, 11.831, 13.954], [6.032, 7.268, 11.975]]}}, "run_times": ["melt and quench on a learned NEP in LAMMPS, and an anneal on PET-MAD-S 1.6, 6 runs (100 atoms): 841 to 880 s each on 4 vCPUs (AMD EPYC).", "r²SCAN+rVV10 relaxation in VASP, 6 runs (100 atoms): 454 to 1,321 s each on 16 vCPUs (AMD EPYC, Intel Xeon).", "r²SCAN response to a field in VASP, with no result: 120 s on 16 vCPUs (AMD EPYC).", "r²SCAN+rVV10 elastic constants in VASP, 5 runs (100 atoms): 554 to 837 s each on 16 vCPUs (AMD EPYC, Intel Xeon).", "HSE06 levels in VASP, 4 runs (100 atoms): 233 to 394 s each on 16 vCPUs (AMD EPYC).", "r²SCAN optical spectrum in VASP, 4 runs (100 atoms): 419 to 993 s each on 16 vCPUs (AMD EPYC).", "r²SCAN response to a field in VASP, 3 runs (100 atoms): 995 to 1,564 s each on 16 vCPUs (Intel Xeon).", "r²SCAN+rVV10 force constants in VASP, 3 runs (100 atoms): 438 to 940 s each on 16 vCPUs (AMD EPYC, Intel Xeon).", "r²SCAN+rVV10 elastic constants in VASP, with no result: 1,696 s on 16 vCPUs (AMD EPYC)."]}